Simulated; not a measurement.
{"formula": "Cs2Se", "space_group": "Fdd2", "property": "refractive index and optical absorption", "method": {"name": "r²SCAN+rVV10 by independent particles, moved to HSE06's gap, without excitons, local fields, phonons or spin–orbit coupling", "program": "dft", "known_error": "In our tests on 54 crystals with direct gaps over 1.2 eV, it missed the refractive index measured below the gap by 3% on average, while Abbe numbers were about a quarter too high, and absorption near the edge was often only half the measured."}, "notes": ["The onsets share the error of HSE06's gap. In our tests on 150 semiconductors to which it gave 1 to 4 eV, HSE06 missed the measured gap by 0.3 eV on average, and was up to about 1 eV too narrow in ionic ones.", "The remaining notes are on the crystal's structure and ground state.", "A real form can lie above another if it is made at high pressure or temperature. DFT can also misrank two forms, as r²SCAN puts rutile above anatase, and hcp Co above bcc.", "The gap in r²SCAN+rVV10 is typically 20 to 30% too narrow, by our tests."], "caution": "Some of these results are doubtful; see the notes after them.", "values": {"refractive_index_at_long_wavelengths": 1.95, "electronic_permittivity": 3.81, "refractive_index_at_589_nm": 2.06, "refractive_index_at_589_nm_by_polarisation": {"along a": 2.09, "along b": 2.05, "along c": 2.06}, "birefringence_at_long_wavelengths": 0.035, "birefringence_at_589_nm": 0.035, "abbe_number": 10, "onset_of_direct_absorption_at_1_per_μm_eV": 3.1, "onset_above_band_gap_eV": 0.29, "onset_of_direct_absorption_at_10_per_μm_eV": 3.66, "direct_absorption_at_589_nm_per_μm": 0, "efficiency_of_an_ideal_solar_cell_0.5_μm_thick_by_direct_absorption_percent": 3.1}, "structure": {"cell": {"a": 10.823, "b": 18.83, "c": 5.422}, "sites": [["Cs", "16b", 0.0689, 0.1847, 0], ["Se", "8a", 0, 0, 0.2374]], "relaxed_in": "r²SCAN+rVV10", "starting_structure": "a calculated one from the Materials Project"}, "ground_state": {"method": "r²SCAN+rVV10", "program": "dft", "energy_above_hull_meV_per_atom": 78, "magnetic_order": "none"}, "notes_on_the_results": {"notes": ["Every transition is moved up by 0.50 eV, which makes the least direct gap 3.06 eV, as in HSE06. The band gap in HSE06 is 2.81 eV, and without phonons nothing is absorbed between the two.", "The transition across r²SCAN+rVV10's least direct gap, at Γ, is weak: its Kane energy 2|p|²/m is 0.93 eV, as a mean over polarisations (0.00 along a, 2.8 along b and 0.00 along c). The first transition at that point whose mean Kane energy is 1 eV or more lies 0.06 eV higher.", "The polarisations' onsets lie close together: their spread, from where one reaches 1 per μm to where all do, is 0.05 eV.", "Up to 10 eV, the mean ε₂, smoothed by 0.1 eV, has peaks of 5.0 at 4.2 eV, 4.8 at 5.6 eV and 3.2 at 6.7 eV.", "Sunlight (AM1.5G) offers 3.0 mA/cm² above the band gap of 2.81 eV, of which a film 500 nm thick on a mirror, with no reflection at its front, absorbs 1.4 by direct transitions. With only the radiative loss of a perfect absorber with that gap, a film's efficiency would be 3.1%.", "Spin–orbit coupling, which is left out, narrows the band gap by 0.08 eV, and may move the onsets by as much.", "The remaining notes are on the crystal's structure and ground state.", "The crystal lies 78 meV per atom above another structure of this formula, one from the Materials Project in space group Pnma."]}, "run_times": {"this_property": ["HSE06 single point with band energies (6 atoms, 75 k-points, bands at 5 k-points): 25 s on 16 vCPUs (AMD EPYC).", "r²SCAN+rVV10 single point with independent-particle optics (6 atoms, 75 k-points, 80 bands, k·p interpolation between the k-points): 36 s on 4 vCPUs (AMD EPYC).", "r²SCAN+rVV10 single point with independent-particle optics (6 atoms, 75 k-points, 1 k-point for the optics, 18 empty bands): 29 s on 4 vCPUs (AMD EPYC).", "Together these used 11 vCPU-minutes."]}}